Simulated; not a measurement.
{"formula": "ScCuSi", "space_group": "Pnma", "property": "plasma frequency and Fermi velocity", "method": {"name": "r²SCAN", "program": "The DFT code and BoltzTraP2 26.3.1", "known_error": "In our tests on 28 metals, its plasma frequencies missed the measured ones by 13% in the median and were mostly too high, most of all in the magnets Fe and FeSn, at 1.7 and 2.6 times the measured."}, "notes": ["BoltzTraP2 interpolated the bands from 1260 irreducible k-points. The sums over the Fermi surface are at 300 K, without spin–orbit coupling. The plasma frequency is Drude's, unscreened. All electrons are taken to have one mean free path λ, which isn't calculated. Correlations that make electrons heavier are left out."], "values": {"plasma_frequency_eV": 2.07, "rms_fermi_velocity_1e5_m_per_s": 2.92, "resistivity_times_mean_free_path_1e-16_ohm_m2": 35.4, "lowest_plasma_frequency_eV": 1.52, "highest_plasma_frequency_eV": 2.33, "resistivity_times_mean_free_path_along_best_axis_1e-16_ohm_m2": 29.1, "resistivity_times_mean_free_path_along_worst_axis_1e-16_ohm_m2": 56.6}, "structure": {"cell": {"a": 6.553, "b": 3.972, "c": 7.163}, "sites": [["Sc", "4c", 0.0065, 0.25, 0.197], ["Cu", "4c", 0.1593, 0.25, 0.5681], ["Si", "4c", 0.2739, 0.25, 0.8938]], "relaxed_in": "r²SCAN", "starting_structure": "a calculated one from the Materials Project"}, "ground_state": {"method": "r²SCAN", "program": "dft", "energy_above_hull_meV_per_atom": 0, "magnetic_order": "none"}, "notes_on_the_results": {"notes": ["The plasma frequency is 2.33 eV along c, 2.26 along b and 1.52 along a, with a root mean square of 2.07.", "The resistivity times λ is 29.1 × 10⁻¹⁶ Ω m² along c, 30.6 along b and 56.6 along a, with a harmonic mean of 35.4."]}, "run_times": {"this_property": ["r²SCAN single point with band energies, 8 runs (12 atoms, 224 k-points): from 10 s (bands at 81 k-points) to 30 s (bands at 630 k-points) on 16 vCPUs (AMD EPYC), summing to 2.5 min.", "BoltzTraP2, band interpolation and Boltzmann transport, 4 runs (12 atoms, 8 bands): from 3 s (81 irreducible k-points) to 12 s (1,260 irreducible k-points) on 4 vCPUs (AMD EPYC), summing to 24 s.", "Together these used 42 vCPU-minutes."]}}